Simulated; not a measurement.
{"step": "BH3* → BH2* + H*", "covered_by": "B*, 16 in the cell, or 11.8 a nm²", "face": "Ru(10-15)", "about": "Part of a network of reactions for the thermal atomic layer deposition of Ru on itself. The slab was cut from the crystal at rev-vdW-DF2's lattice (a = 2.711, c = 4.276 Å), and is 7.2 Å thick, with its lowest 50% of atoms held. It has narrow (0001) terraces, between steps of both close-packed sorts. In rev-vdW-DF2's tests of this slab with Cl, CO and an adatom, a finer k-mesh than the energies' moved an energy of adsorption by up to 0.01 eV (0.6%), a wider cell (where the site was the same) by 0.01 eV (0.6%), and more held layers by 0.13 eV (7.0%), where the percentages are of those energies' mean size.", "method": "Plane-wave PAW DFT in our DFT code. rev-vdW-DF2 made the structures and vibrations, from starts that learned potentials proposed, and r²SCAN+rVV10, optB88-vdW and RPBE are single points on those structures. optB88-vdW is close kin to rev-vdW-DF2, so their agreement shows little. RPBE has no dispersion, so it binds large fragments too weakly, to the slab and to each other. A star marks what is adsorbed. Energies are electronic, with no zero-point energy unless they say so. PET-MAD ran with D3 dispersion. The slab is Ru80, with its lowest 40 atoms held, in a cell of 1.35 nm² by 22.5 Å, with a dipole correction. Its k-mesh is 2×2 shifted for structures and 3×3 for energies, which are extrapolated from a Gaussian smearing of 0.2 eV. Each energy had a search for lower electronic states. rev-vdW-DF2's also tested for a magnet, and the other methods have spin only where it found one. In a bond or a structure the slab's atoms are marked (s) and the layer's (l), and z is from the slab's highest atom under the layer alone. Atoms count as bonded within 1.22 times the sum of their covalent radii plus 0.1 Å, and hollows of different stacking aren't told apart. Wavenumbers are with the slab held still, so by the reduced mass the stretch of a bond to one of its atoms is too low, by up to about half where that atom is much the lighter. The layer is held still too, so the stretch of a heavy atom's bond to one of its light atoms can be several times too low. The layer serves as the surface. Its atoms stay near their places in the lowest arrangement found in which all touch the slab, and none of the slab's moves by over about 1.8 Å. Each energy is taken against that layer alone. Whatever the equation names is added to the whole layer. Whether such a layer would form, or last at a process's temperature, isn't tested here. Each reactant and product is at its lowest found, in a cell of its own with the whole layer.", "the_layer_alone_in_rev-vdW-DF2": {"copies_by_their_bonds": {"B to 5 Ru": 8, "B to 4 Ru": 3, "B to 3 Ru": 3, "B to 6 Ru": 2}, "contacts_of_bonding_length_between_copies": {"B–B": 10}, "copies_under_a_slab_atom": 1, "it_rebuilds_the_face": "It moves atoms of the slab by up to about 1.6 Å."}, "search": "The learned potential PET-MAD began 18 scans and 40 guesses with the bonds half made, and refined the lowest. DFT tried 3 of its lowest paths, and a lower one may exist. Moves between sites are taken to be faster than the step.", "known_errors": ["Against 15 barriers of small molecules on Ru, Rh, Ir and NiAl, derived from measurements (three are those of functionals that match molecular beams, one of them RPBE), the mean absolute error was 0.41 eV (46% of the mean size) in rev-vdW-DF2, 0.50 (55%) in r²SCAN+rVV10, 0.35 (39%) in optB88-vdW and 0.16 (18%) in RPBE. On average rev-vdW-DF2 put the 7 from the gas 0.56 eV (77%) too low, the 5 splittings on the surface 0.29 eV (31%) too low and the 3 recombinations 0.28 eV (22%) too high. In rev-vdW-DF2, 29 differences between them of over 0.2 eV (0.87 on average) were 58% off, and 86% had the right sign. So rev-vdW-DF2 missed our pass mark (0.2 eV and 25%, with differences under 50% off and 85% right in sign). RPBE met it. Trends between faces are barely tested. No measured case had a halogen, a precursor or a large ligand, or was on Mo or a silicide.", "That check is of clean faces. Among spectators only two values were checked, water's binding among O on Ru and CO's barrier to burning among O on Rh (with 0.44 of a layer, against the measured 0.5), and the mean absolute error was 0.18 eV (20% of the mean size) in rev-vdW-DF2, 0.33 (37%) in r²SCAN+rVV10, 0.18 (21%) in optB88-vdW and 0.27 (30%) in RPBE. These are too few for a pass.", "A lower arrangement may exist. A fragment that is no step's reactant has seldom had such a start.", "Of 161 random states and tops on covered faces, a search twice as long from another seed found one lower by over 0.1 eV for 29 (18%), by 1.12 eV at most, and only a higher one for 25. It found one for 1 of the 2 that had none.", "In 14 random cases with no spin in the narrower cells, VASP's r²SCAN+rVV10 gave the saddles' heights over their two ends within 0.008 eV of this program's on average (1.0% of their mean size), and 0.04 eV at worst."], "outcome": "The top is a saddle that was converged on DFT's forces, with a negative curvature along its mode. DFT relaxations from its two sides gave the structures before and after it. Those could stop at 0.05 eV/Å, so either may be a shelf and no true minimum.", "top_above_the_reactants_eV": {"covered": {"rev-vdW-DF2": 0.18, "r²SCAN+rVV10": 0.18, "optB88-vdW": 0.18, "RPBE": 0.2, "range": "0.02 eV, 11% of their mean size (0.00 eV without RPBE)"}, "clean": {"rev-vdW-DF2": 0.05, "r²SCAN+rVV10": 0.04, "optB88-vdW": 0.06, "RPBE": 0.06}}, "top_above_the_free_molecule_eV": {"covered": {"rev-vdW-DF2": -2.56, "r²SCAN+rVV10": -2.78, "optB88-vdW": -2.31, "RPBE": -1.92, "range": "0.86 eV, 36% of their mean size (0.47 eV without RPBE)", "signs": "agree"}, "clean": {"rev-vdW-DF2": -2.86, "r²SCAN+rVV10": -3.16, "optB88-vdW": -2.57, "RPBE": -2.2}}, "top_above_the_products_eV": {"covered": {"rev-vdW-DF2": 0.35, "r²SCAN+rVV10": 0.36, "optB88-vdW": 0.36, "RPBE": 0.33, "range": "0.03 eV, 9% of their mean size (0.01 eV without RPBE)"}, "clean": {"rev-vdW-DF2": 0.49, "r²SCAN+rVV10": 0.53, "optB88-vdW": 0.49, "RPBE": 0.52}}, "reaction_energy_eV": {"covered": {"rev-vdW-DF2": -0.17, "r²SCAN+rVV10": -0.18, "optB88-vdW": -0.19, "RPBE": -0.13, "range": "0.06 eV, 36% of their mean size (0.02 eV without RPBE)", "signs": "agree"}, "clean": {"rev-vdW-DF2": -0.44, "r²SCAN+rVV10": -0.49, "optB88-vdW": -0.43, "RPBE": -0.46}}, "rise_of_the_top_from_the_clean_face_eV": {"rev-vdW-DF2": 0.3, "r²SCAN+rVV10": 0.38, "optB88-vdW": 0.26, "RPBE": 0.28, "range": "0.12 eV, 39% of their mean size (0.12 eV without RPBE)", "signs": "agree"}, "rates": {"about": "By transition-state theory, at kT/h over the highest in free energy of the top and the two sides, with no tunnelling, diffusion or count of equivalent paths. Where two fragments meet, a constant is per site, and is to be multiplied by both coverages. The adsorbate's atoms vibrate harmonically on a rigid slab, with imaginary modes and those under 50 cm⁻¹ raised to that, which understates the entropy of what is loosely bound. They leave out the layer's own vibrations and the entropy of its arrangements.", "°C": [200, 300, 400], "forward": {"rev-vdW-DF2_zero_point_change_to_the_top_eV": -0.07, "rev-vdW-DF2_prefactor_over_the_top_at_300_°C_per_s": "1.3e+13", "log10_rate_constant_per_s": {"rev-vdW-DF2": [11.9, 12.2, 12.4], "r²SCAN+rVV10": [11.9, 12.2, 12.4], "optB88-vdW": [11.9, 12.2, 12.4], "RPBE": [11.7, 12.0, 12.2], "range": [0.2, 0.2, 0.2], "range_without_RPBE": [0.0, 0.0, 0.0]}}, "backward": {"rev-vdW-DF2_zero_point_change_to_the_top_eV": -0.01, "rev-vdW-DF2_prefactor_over_the_top_at_300_°C_per_s": "1.0e+13", "log10_rate_constant_per_s": {"rev-vdW-DF2": [9.4, 10.1, 10.5], "r²SCAN+rVV10": [9.3, 10.0, 10.5], "optB88-vdW": [9.2, 9.9, 10.4], "RPBE": [9.6, 10.2, 10.7], "range": [0.4, 0.3, 0.3], "range_without_RPBE": [0.2, 0.2, 0.1]}}, "from_the_gas": {"about": "Of an ideal gas that is trapped at every collision, and then either leaves or takes this step, on 15 sites a nm².", "collisions_per_site_and_s_at_10_Pa": [22000.0, 20000.0, 18000.0], "log10_chance_per_collision": {"rev-vdW-DF2": [0.0, 0.0, 0.0], "r²SCAN+rVV10": [0.0, 0.0, 0.0], "optB88-vdW": [0.0, 0.0, 0.0], "RPBE": [0.0, 0.0, 0.0], "range": [0.0, 0.0, 0.0], "range_without_RPBE": [0.0, 0.0, 0.0]}}}, "in_rev-vdW-DF2": {"apart": {"BH3*": "B to 3 Ru; H to 1 Ru (×2)", "BH2*": "B to 3 Ru; H to 1 Ru", "H*": "H to 3 Ru"}, "along_the_path": {"before": {"eV_against_the_top_on_the_structures_mesh": -0.18, "parting_B1–H3_Å": 1.39, "bonded": "B to 3 Ru; H to 1 Ru (×2)"}, "top": {"eV_against_the_top_on_the_structures_mesh": 0.0, "parting_B1–H3_Å": 2.17, "bonded": "B to 3 Ru; H to 1 Ru (×2)"}, "after": {"eV_against_the_top_on_the_structures_mesh": -0.2, "parting_B1–H3_Å": 2.82, "bonded": "B to 3 Ru; H to 1 Ru; H to 3 Ru"}}, "at_the_top": {"bonds_to_the_slab_Å": {"B1–Ru(s)": [2.21, 2.21, 2.21], "H2–Ru(s)": [1.72], "H3–Ru(s)": [1.63]}, "own_bonds_Å": {"B1–H2": 1.4, "B1–H4": 1.2}, "bader_charge_e": -0.18, "bader_charges_e": {"B1": 0.82, "H2": -0.32, "H3": -0.11, "H4": -0.56}, "work_function_eV": {"the_layer_alone": 5.26, "with_it": 5.28}, "wavenumbers_cm-1": "267i 285 320 447 518 542 719 756 1255 1698 1877 2529", "structure_Å": "B1 0.00 0.00 0.60; H2 -0.54 -1.25 0.95; H3 -1.03 1.90 0.83; H4 0.46 0.26 1.67; Ru(s) 1.07 0.15 -1.34; Ru(s) -1.41 1.20 -0.60; Ru(s) -1.01 -1.49 -0.69"}}, "run_times": ["a search for a fragment's layers with the learned potential PET-MAD (112 atoms): 5,247 s on 16 vCPUs (AMD EPYC).", "anneals by molecular dynamics, and relaxations with a learned potential, and not DFT (96 atoms): 111 s on one shared H100.", "relaxations with a learned potential, and not DFT (96 atoms): 2 s on one shared H100.", "rev-vdW-DF2 relaxation of a slab in our DFT code, 4 runs (96 atoms): 114 to 191 s each on 16 vCPUs (AMD EPYC).", "rev-vdW-DF2 single point on a slab in our DFT code, with a search for lower electronic states, 3 runs (96 to 100 atoms): 38 to 570 s each on 16 vCPUs (AMD EPYC).", "a search for a fragment's poses with the learned potential PET-MAD (100 atoms): 195 s on 16 vCPUs (Intel Xeon).", "a search for a step's saddles with the learned potential PET-MAD (100 atoms): 677 s on 16 vCPUs (Intel Xeon).", "rev-vdW-DF2 search for a saddle and its ends in our DFT code, with the learned potential PET-MAD choosing the steps (100 atoms): 2,026 s on 16 vCPUs (Intel Xeon).", "r²SCAN+rVV10 single point on a slab in our DFT code, with a search for lower electronic states, 2 runs (96 to 100 atoms): 209 to 226 s each on 16 vCPUs (AMD EPYC).", "optB88-vdW single point on a slab in our DFT code, with a search for lower electronic states, 2 runs (96 to 100 atoms): 136 to 208 s each on 16 vCPUs (AMD EPYC, Intel Xeon).", "RPBE single point on a slab in our DFT code, with a search for lower electronic states, 2 runs (96 to 100 atoms): 74 to 185 s each on 16 vCPUs (AMD EPYC, Intel Xeon).", "rev-vdW-DF2 force constants of an adsorbate by finite differences in our DFT code (100 atoms): 453 s on 16 vCPUs (AMD EPYC)."]}